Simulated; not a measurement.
{"formula": "Ba2Pd5Ag5", "space_group": "Pmmm", "property": "relaxed structure and formation energy", "method": {"name": "r²SCAN", "program": "dft", "known_error": "On alloys and other crystals with few anions or none in our tests, it missed measured formation enthalpies by 0.05 eV per atom and volumes by 1.5% on average. Its competing phases and elements may have used any of our builds. Put on one zero, their energies agreed within 0.13 meV per atom in nine of ten, but about one magnetic run in fifty ended in another state."}, "notes": ["A learned potential took the relaxation's first steps, and DFT finished it. No distortion of lower symmetry was looked for, except any that an order of spins or orbitals brings, so the crystal may be unstable against one.", "The hull is built from a list of measured and predicted phases of these elements, in the same method. Most of those were relaxed by a learned potential and then loosely by DFT, which in a few left the potential's cell as it was.", "In our tests the cohesive energies of 22 transition metals missed by 0.4 eV per atom on average, and a compound carries its elements' errors in proportion.", "The states at the Fermi level are averaged over about 0.1 eV.", "A label such as Ba1 counts that element's sites, in the structure's order.", "The formation energy is relative to bcc Ba, fcc Pd (ferromagnetic in r²SCAN, unlike the real metal; the moments lower that metal by about 10 meV per Pd atom) and fcc Ag.", "Our list of phases has no other structure of this formula, so none was compared."], "values": {"formation_energy_eV_per_atom": -0.361, "energy_above_hull_meV_per_atom": 2, "cohesive_energy_eV_per_atom": 3.6, "band_gap_eV": 0.0, "states_at_fermi_level_per_eV_per_atom": 0.22, "unenhanced_sommerfeld_coefficient_mJ_per_K2_per_mol_of_atoms": 0.51, "density_g_per_cm3": 8.98, "volume_Å3_per_atom": 20.75, "magnetic_order": "none", "dimensions_of_bonding": 3, "is_polar": false, "nearest_neighbours_Å": {"Pd–Ag": 2.75, "Ag–Ag": 2.79, "Ba–Ag": 3.22}, "neighbours": {"Ba1": "10 Ag (2 at 3.28, 4 at 3.32 and 4 at 3.61 Å) and 8 Pd at 3.60 Å", "Ba2": "6 Ag (2 at 3.22 and 4 at 3.29 Å) and 12 Pd at 3.61 Å", "Pd1": "4 Ag at 2.76 Å, 4 Pd at 2.84 Å and 4 Ba at 3.61 Å [icosahedron]", "Pd2": "5 Ag (4 at 2.75 and 1 at 2.85 Å), 3 Pd (2 at 2.84 and 1 at 2.87 Å) and 4 Ba (2 at 3.60 and 2 at 3.61 Å) [icosahedron]", "Ag1": "4 Ag at 2.79 Å, 4 Pd at 2.85 Å and 4 Ba at 3.61 Å [icosahedron]", "Ag2": "6 Pd (4 at 2.75 and 2 at 2.76 Å), 3 Ag (2 at 3.26 and 1 at 3.28 Å) and 3 Ba (1 at 3.28 and 2 at 3.29 Å)", "Ag3": "4 Pd at 2.75 Å, 5 Ag (2 at 2.79, 2 at 3.26 and 1 at 3.41 Å) and 3 Ba (1 at 3.22 and 2 at 3.32 Å)"}, "lowest_mixture_of_other_formulas": [{"formula": "Ba3Pd7Ag2", "space_group": "R-3m", "share_of_atoms": 0.476, "formation_energy_eV_per_atom": -0.526, "structure_is_from": "Alexandria"}, {"formula": "Ba3Pd5Ag10", "space_group": "Amm2", "share_of_atoms": 0.286, "formation_energy_eV_per_atom": -0.33, "structure_is_from": "our own calculations"}, {"formula": "PdAg3", "space_group": "P4/mmm", "share_of_atoms": 0.238, "formation_energy_eV_per_atom": -0.075, "structure_is_by_analogy": true}], "energy_above_that_mixture_meV_per_atom": 2}, "structure": {"cell": {"a": 4.43, "b": 5.708, "c": 9.849}, "sites": [["Ba", "1a", 0, 0, 0], ["Ba", "1g", 0, 0.5, 0.5], ["Pd", "1d", 0.5, 0, 0.5], ["Pd", "4v", 0.5, 0.2484, 0.2501], ["Ag", "1f", 0.5, 0.5, 0], ["Ag", "2q", 0, 0, 0.3334], ["Ag", "2r", 0, 0.5, 0.173]], "relaxed_in": "r²SCAN", "before_relaxation": {"source": "a calculated one from the Alexandria database", "space_group": "Pmmm", "cell": {"a": 4.493, "b": 5.758, "c": 9.964}, "sites": [["Ba", "1a", 0, 0, 0], ["Ba", "1g", 0, 0.5, 0.5], ["Pd", "1d", 0.5, 0, 0.5], ["Pd", "4v", 0.5, 0.2489, 0.251], ["Ag", "1f", 0.5, 0.5, 0], ["Ag", "2q", 0, 0, 0.3334], ["Ag", "2r", 0, 0.5, 0.1731]]}}, "notes_on_the_results": {"notes": ["The relaxed crystal is itself among the listed phases, one from Alexandria.", "No lower state came from starting with parallel spins."]}, "run_times": {"relaxation_and_ground_state": ["The learned potential PET-MAD, first guess at the structure, which DFT may not use (12 atoms): 9 s on 4 vCPUs (Intel Xeon).", "r²SCAN single point, 4 runs (12 atoms): from 13 s (126 k-points, light settings) to 29 s (126 k-points, spin-polarised, light settings) on 4 vCPUs (AMD EPYC), summing to 79 s.", "r²SCAN single point (12 atoms, 360 k-points): 11 s on 16 vCPUs (AMD EPYC).", "r²SCAN relaxation (12 atoms, 150 k-points, 6 steps): 13 s on 16 vCPUs (AMD EPYC).", "r²SCAN single point with band energies (12 atoms, 180 k-points, bands at 192 k-points): 17 s on 16 vCPUs (AMD EPYC).", "Together these used 17 vCPU-minutes."]}}